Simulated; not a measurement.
{"formula": "Ba3TiTa4O15", "space_group": "P4/mbm", "property": "electric field gradients and quadrupole couplings", "method": {"name": "r²SCAN", "program": "dft", "known_error": "In our tests on 74 crystals, 83 quadrupole couplings of various elements lay typically 10% from the measured ones, and within 25% four times in five, though small ones can be far off."}, "notes": ["The gradients are for atoms at rest. Vzz is the tensor's principal value of largest size. A coupling is the size of eQVzz/h, for the isotope's tabulated quadrupole moment Q (Stone, IAEA, INDC(NDS)-0833, 2021). A site's number counts its element's sites in the structure's order.", "Spin–orbit coupling is left out, which can move the gradients at and beside Ta. In our tests it moved some heavy elements' by next to nothing, and Bi's in Bi₂Se₃ by over half.", "The remaining notes are on the crystal's structure and ground state.", "The gap in r²SCAN is typically 20 to 30% too narrow, by our tests."], "caution": "Some of these results are doubtful; see the notes after them.", "values": {"sites": {"Ba1": {"Vzz_1e21_V_per_m2": 1.58, "asymmetry": 0.0, "isotope": "137Ba", "quadrupole_coupling_size_MHz": 9.0, "highest_NQR_line_MHz": 4.5}, "Ba2": {"Vzz_1e21_V_per_m2": 9.86, "asymmetry": 0.73, "isotope": "137Ba", "quadrupole_coupling_size_MHz": 56.3, "highest_NQR_line_MHz": 30.6}, "Ti": {"Vzz_1e21_V_per_m2": -1.51, "asymmetry": 0.82, "Vzz_axis": "along c (towards a neighbouring O)", "isotope": "49Ti", "quadrupole_coupling_size_MHz": 9.02, "highest_NQR_line_MHz": 1.8}, "Ta": {"Vzz_1e21_V_per_m2": 8.48, "asymmetry": 0.22, "isotope": "181Ta", "quadrupole_coupling_size_MHz": 650, "highest_NQR_line_MHz": 139}, "O1": {"Vzz_1e21_V_per_m2": -2.45, "asymmetry": 0.74, "isotope": "17O", "quadrupole_coupling_size_MHz": 1.52, "highest_NQR_line_MHz": 0.42}, "O2": {"Vzz_1e21_V_per_m2": -2.07, "asymmetry": 0.73, "isotope": "17O", "quadrupole_coupling_size_MHz": 1.28, "highest_NQR_line_MHz": 0.354}, "O3": {"Vzz_1e21_V_per_m2": 2.14, "asymmetry": 0.58, "isotope": "17O", "quadrupole_coupling_size_MHz": 1.32, "highest_NQR_line_MHz": 0.376}, "O4": {"Vzz_1e21_V_per_m2": 1.32, "asymmetry": 0.28, "isotope": "17O", "quadrupole_coupling_size_MHz": 0.816, "highest_NQR_line_MHz": 0.241}, "O5": {"Vzz_1e21_V_per_m2": 2.69, "asymmetry": 0.05, "isotope": "17O", "quadrupole_coupling_size_MHz": 1.66, "highest_NQR_line_MHz": 0.499}}}, "structure": {"cell": {"a": 12.592, "c": 3.952}, "sites": [["Ba", "2a", 0, 0, 0], ["Ba", "4g", 0.1638, 0.6638, 0], ["Ti", "2c", 0, 0.5, 0.5], ["Ta", "8j", 0.0742, 0.2166, 0.5], ["O", "2d", 0, 0.5, 0], ["O", "4h", 0.2813, 0.7813, 0.5], ["O", "8i", 0.0793, 0.2063, 0], ["O", "8j", 0.0056, 0.6554, 0.5], ["O", "8j", 0.0669, 0.8584, 0.5]], "relaxed_in": "r²SCAN", "starting_structure": "a calculated one from the Materials Project"}, "ground_state": {"method": "r²SCAN", "program": "dft", "energy_above_hull_meV_per_atom": 9, "magnetic_order": "none"}, "notes_on_the_results": {"notes": ["Where the asymmetry is near 1, Vzz's sign and axis say little."]}, "run_times": {"this_property": ["r²SCAN single point with electric field gradients (46 atoms, 90 k-points): 35 s on 16 vCPUs (Intel Xeon)."]}}